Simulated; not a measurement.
{"formula": "UVO5", "space_group": "Pbcm", "property": "magnetic ordering temperature, exchange couplings and magnons", "method": {"name": "r²SCAN+U (U = 1 eV on uranium and 1 eV on V) fit to collinear orders' energies, with a classical Monte Carlo", "program": "The DFT code and UppASD 6.0.2", "known_error": "Our tests had too few crystals with such spins to give its error."}, "notes": ["The couplings are from the energies of collinear orders, with the relaxed crystal held. 14 runs were made, in cells of up to 56 atoms. The k-meshes have 12 to 24 points.", "The Curie–Weiss temperature is much rougher than an ordering temperature, and can have the wrong sign where couplings compete.", "With the same couplings, quantum spins S would have mean-field and Curie–Weiss temperatures (S + 1)/S times as large as these classical ones.", "With a U the couplings and magnons may still be too strong. Classical spins order too low, which can hide that in the temperature.", "The remaining notes are on the crystal's structure and ground state.", "The ground state's moments on uranium are the spins alone, without the orbital moments that spin–orbit coupling brings. The real moments on uranium, and their order, may be quite different, or they may vanish.", "In our tests on UO₂, CeO₂ and CeF₃, the gap in r²SCAN+U was about 1 to 3 eV too narrow (against the measured gaps in Chen and Kaltsoyannis, J. Phys. Chem. C 126, 11426, 2022; Lukens et al., Chemical Science, 2023; and Itoh et al., Journal of Luminescence, 2009).", "With spin–orbit coupling a gap in r²SCAN+U is usually too narrow, so it needn't be nearer the real one than the gap without.", "r²SCAN+U can choose the wrong magnetic order, or give one to a crystal that really has none."], "caution": "The crystal's structure or ground state is in some doubt; see the notes after the results.", "values": {"neel_temperature_K": null}, "structure": {"cell": {"a": 4.14, "b": 12.382, "c": 7.207}, "sites": [["U", "4d", -0.0139, 0.026, 0.25], ["V", "4c", 0.1173, 0.25, 0], ["O", "4c", 0.4995, 0.25, 0], ["O", "4d", -0.025, 0.7171, 0.25], ["O", "4d", 0.513, 0.526, 0.25], ["O", "8e", -0.0176, 0.6037, 0.541]], "relaxed_in": "r²SCAN+U (U = 1 eV on uranium and 1 eV on V)", "starting_structure": "a measured one from the Crystallography Open Database"}, "ground_state": {"method": "r²SCAN+U", "program": "dft", "energy_above_hull_meV_per_atom": 0, "magnetic_order": "antiferromagnetic"}, "notes_on_the_results": {"notes": ["Because of the f moments of U, none of the figures below is given as a value.", "They are fitted to E = −Σ J e·e over pairs of unit vectors, so a positive J favours parallel spins. There are 7 couplings, out to 7.4 Å, which take in those of longer bonds. Of the couplings, 1 is too small to tell from none, and taken as none. The fit has no separate term for one bond within that reach. The fit misses the energies by 0.01 meV per spin, where those energies span 11 meV per spin. The spins are U 1.0 μB, by the orders' net moments. Spin–orbit coupling is left out, and the functional describes the f moments of U badly, so what follows may be far from the truth.", "The chief couplings in meV, each with the first atom's number of such neighbours and how their spins lie: U–U −1.06 (2 at 3.66 Å, opposed), −4.52 (2 at 4.14 Å, opposed), −0.01 (2 at 5.44 Å, parallel), +0.11 (2 at 6.19 Å, parallel), −0.04 (2 at 6.61 Å, opposed), −0.01 (2 at 7.21 Å, parallel).", "All of one atom's couplings add up to: U +11.4 meV. In such a sum each counts as positive where it favours this order. In the model, parallel spins lie 11 meV per spin above this order, with the structure held.", "In the model this order is stable against every small turn, so no spiral, canting or other order lies lower.", "In a classical Monte Carlo (UppASD) it orders at 21 K, against 44 K in mean field. The Curie–Weiss temperature is −43 K.", "Magnons, by UppASD's linear spin-wave theory without anisotropy: their band is 23 meV wide, and long waves travel at 13 km/s in the fastest direction and 3.4 in the slowest.", "The remaining notes are on the crystal's structure and ground state.", "The ground state's band edges weren't searched for again with spin–orbit coupling, so its gap with that may be too wide."]}, "run_times": {"this_property": ["r²SCAN+U single point, 10 runs (56 atoms, spin-polarised): from 51 s to 1.8 min (both of those: 18 k-points) on 16 vCPUs (AMD EPYC), summing to 12 min.", "r²SCAN+U single point, 4 runs (28 atoms, 24 k-points, spin-polarised): 98 s to 3.2 min each on 4 vCPUs (AMD EPYC), summing to 9.6 min.", "UppASD, classical Heisenberg Monte Carlo temperature scan with the model's ground state and spin waves (8 spins and 48 couplings per cell, supercells of some thousands of spins): 81 s on 16 vCPUs (AMD EPYC).", "Together these used 4.2 vCPU-hours."]}}